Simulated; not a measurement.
{"property": "core-level binding energies and their shifts (XPS)", "surface": "TiN(111), with a full layer of NH in the places of the next N", "species": "RuO4 (ruthenium tetroxide), adsorbed whole. 2 of its O are each bonded to 1 Ti of the surface. It accepts 1 hydrogen bond. Within the slab 3 Ti–N bonds opened.", "structure_from": "r²SCAN+rVV10 in our DFT code relaxed it, after a search with a learned potential. It's the lowest structure found in which the adsorbate stays whole, and its reactions, which may lead lower, weren't searched for. In that functional it lies at -2.78 eV from the clean slab and the free adsorbate.", "series": ["Core levels after adsorption of compounds of Ru on TiN(111), with a full layer of NH in the places of the next N, changing the ligands", "Core levels after adsorption of RuO4 on NHx-ended nitrides, changing the nitride", "Core levels after adsorption of RuO4 on TiN(111), changing how the surface is ended"], "slab": "The slab was cut from the bulk crystal, with 7 atomic layers, of which 4 are Ti. The lowest 3 are held at the bulk's places. A held layer of O covers its back. Here its cell has 48 Ti, 48 N, 12 H, 16 O and Ru in all, on 0.93 nm², which makes 1.08 of the added species per nm². The full, ordered layer is an idealised ending.", "definition": "A binding energy is the energy that takes one electron out of that atom's core shell, with the other electrons relaxed and the nuclei held, as in the main line of an X-ray photoelectron spectrum (XPS). It counts from the Fermi level. For a shift from a gas, the clean face's work function is added. A shift is this line less the other, so that a positive one is a higher binding energy. Its initial-state part is the change in the depth of the shell's Kohn–Sham level without a hole, and its final-state part is the rest, which is negative where the hole is better screened. Satellites, multiplets and vibrations are left out.", "method": "Plane-wave PAW DFT in VASP 6.6.1, in r²SCAN, RPBE and PBEsol, all on that one structure, with a cutoff of 450 eV, real-space projectors, Gaussian smearing of 0.15 eV, a shifted 3×3 mesh, and the Coulomb kernel cut off across the vacuum. The PAW files are Ti_sv, N_GW, H, O and Ru. Each energy is the difference of two self-consistent total energies, with and without the hole (ΔSCF). The hole is spherical and has no spin, and the rest of the core is frozen. The runs have no spin. The electron goes to the Fermi level. Our own classical correction, for a charge and its mirror image with the calculated dipole, takes out the repulsion of the hole's periodic images. Charges are Bader's, from critic2, and count the hole's own. They're only a rough guide to a shift, since a hole makes its atom's basin swell, and the border between two atoms of one element moves easily. So a species' gain of Bader electrons overstates what the hole draws from the slab, most of all where its atom is bonded to the surface. A bond here is a distance within about 0.4 Å of the sum of two covalent radii.", "scale": "The calculation gives only differences, so each functional is made to match one measured line of each element, which no shift depends on: Ru 3d5/2 at 280 eV from the Fermi level in ruthenium (as given by the X-Ray Data Booklet); O 1s at 539.9 eV in H2O gas (as given by Ozaki et al., 2016); Ti 2p3/2 at 453.8 eV from the Fermi level in titanium (as given by the X-Ray Data Booklet); N 1s at 405.52 eV in NH3 gas (as given by Jana and Herbert, 2023).", "known_errors": "Our lab check was on faces of metals, clean and with atoms or small molecules. r²SCAN missed 19 measured shifts of the substrate's own top atoms by 0.07 eV on average, or 20% of their mean size (RPBE by 0.06 eV and PBEsol by 0.06 eV), and by 0.1 at most, and had the right sign in 15 of the 15 of 0.2 eV or more. It missed 34 binding energies by 0.20 eV on average, or 0.05% (RPBE by 0.26 eV and PBEsol by 0.27 eV), and by 0.7 at most. In a change of those from one species or surface to another it missed by 0.29 eV, or 23% of the changes' mean size. That met our own marks. It had no case like this one, with such a species on this sort of substrate, so these values' errors may be larger. A transition metal's own line in a compound is less sure: r²SCAN missed 6 measured shifts of Ti, Cr, Fe and Co between gases by 0.45 eV on average, or 18% (HSE06 by 0.30 eV). The scale of Ru and Ti is set in a metallic crystal, and carries over to other materials less well. On such scales r²SCAN's binding energies of gases were off from measurements by -0.1 to +0.1 eV for Sn, -1.2 to -0.3 eV for Ti, -1.1 to -0.3 eV for Cr, +0.3 to +0.4 eV for Fe and +0.2 to +0.9 eV for Co (at most 0.3%), and no other element was tested. A distance between such a line and another element's has that error too, and shifts between like compounds should be surer. On the molecules by which we chose the PAW files, r²SCAN's shifts differed on average from those of all-electron PySCF, whose whole core relaxes, by 0.34 eV for Ru (5%; 3 molecules; 0.07 eV in the final-state part alone), 0.03 eV for O (2%; 8 molecules; 0.05 eV in the final-state part alone), 0.09 eV for Ti (3%; 3 molecules; 0.10 eV in the final-state part alone) and 0.04 eV for N (1%; 8 molecules; 0.02 eV in the final-state part alone). In tests on Al, Cu or Ru, a line moved by 0.02 eV on average and 0.07 at most with the holes twice as far apart, at the same coverage (6 holes, in PBEsol); by 0.01 eV on average and 0.02 at most with a finer k-mesh (6 holes, in PBEsol); by 0.04 eV on average and 0.14 at most with a cutoff of 600 eV and exact projectors (6 holes, in r²SCAN). At the top of a tall species the holes' distance moved one by 0.11 eV. No thicker slab of a metal was tested. No shift of a surface species from a free molecule was checked against measurements, and such a one also has the error of the face's vacuum level. The lines are for this coverage, and include the field of the species in the other cells. In three PBEsol tests outside metals, a quarter of the coverage moved a line by 0.14 to 0.37 eV, or 14 to 27% of the species' change to the vacuum level. A line also depends on its structure: bonds 0.02 Å shorter moved one molecule's Hf 4f by 0.22 eV.", "substrate": {"about": "Its own lines are of a hole in a supercell of 128 atoms of the bulk crystal, at the slab's calculated lattice. The scales' crystals have lattices of their own, so even a pure metal's line can differ a little from the one that sets its scale.", "binding_energy_eV": {"Ti 2p3/2": {"r²SCAN": 454.73, "RPBE": 454.75, "PBEsol": 454.76}, "N 1s": {"r²SCAN": 397.22, "RPBE": 397.22, "PBEsol": 397.43}}, "clean_face's_work_function_eV": {"r²SCAN": 2.43, "RPBE": 2.39, "PBEsol": 2.54}, "work_function_with_the_species_in_r²SCAN_eV": 4.86}, "lines": [{"line": "Ru 3d5/2", "atom": "Ru1", "which_is": "Ru in RuO4, bonded to 4 O", "atoms_like_it_with_itself": 1, "bond_lengths_ang": {"O": [1.68, 1.71, 1.87, 1.87]}, "height_over_the_clean_face's_outermost_heavy_atom_ang": 3.5, "binding_energy_eV": {"r²SCAN": 282.82, "RPBE": 282.58, "PBEsol": 282.52}, "shifts": [{"from": "free RuO4's Ru bonded to 4 O", "eV": {"r²SCAN": -10.4, "RPBE": -9.92, "PBEsol": -9.79}, "initial-state_part_in_r²SCAN_eV": -5.89, "final-state_part_in_r²SCAN_eV": -4.51}], "in_r²SCAN": {"bader_charge_without_and_with_the_hole_e": [1.83, 1.38], "species'_gain_of_bader_electrons_with_the_hole": 1.11, "correction_for_the_hole's_images_already_included_eV": -0.01}}, {"line": "O 1s", "atom": "O2", "which_is": "O in RuO4, bonded to Ru, and to Ti of the surface", "atoms_like_it_with_itself": 2, "bond_lengths_ang": {"Ru": [1.87], "surface Ti": [1.92]}, "height_over_the_clean_face's_outermost_heavy_atom_ang": 2.4, "binding_energy_eV": {"r²SCAN": 529.6, "RPBE": 529.64, "PBEsol": 529.86}, "shifts": [{"from": "free RuO4's O bonded to Ru", "eV": {"r²SCAN": -7.28, "RPBE": -7.13, "PBEsol": -7.02}, "initial-state_part_in_r²SCAN_eV": -4.48, "final-state_part_in_r²SCAN_eV": -2.8}], "in_r²SCAN": {"bader_charge_without_and_with_the_hole_e": [-0.92, -0.65], "species'_gain_of_bader_electrons_with_the_hole": 0.84, "correction_for_the_hole's_images_already_included_eV": 0.0}}, {"line": "O 1s", "atom": "O3", "which_is": "O in RuO4, bonded to Ru", "atoms_like_it_with_itself": 2, "bond_lengths_ang": {"Ru": [1.71]}, "hydrogen_bonds": ["accepted from N, 2.17 Å from the H"], "height_over_the_clean_face's_outermost_heavy_atom_ang": 3.0, "binding_energy_eV": {"r²SCAN": 529.43, "RPBE": 529.51, "PBEsol": 529.71}, "shifts": [{"from": "free RuO4's O bonded to Ru", "eV": {"r²SCAN": -7.45, "RPBE": -7.25, "PBEsol": -7.16}, "initial-state_part_in_r²SCAN_eV": -3.79, "final-state_part_in_r²SCAN_eV": -3.66}], "in_r²SCAN": {"bader_charge_without_and_with_the_hole_e": [-0.75, -0.59], "species'_gain_of_bader_electrons_with_the_hole": 0.95, "range_of_the_like_atoms'_initial-state_shifts_from_this_one_eV": [0.0, 0.14], "correction_for_the_hole's_images_already_included_eV": 0.0}}, {"line": "Ti 2p3/2", "atom": "Ti4", "which_is": "surface Ti bonded to 3 N, and to 2 O of the species", "atoms_like_it_with_itself": 1, "bond_lengths_ang": {"N": [1.92, 2.03, 2.03], "species O": [1.92, 1.93]}, "height_over_the_clean_face's_outermost_heavy_atom_ang": 0.9, "binding_energy_eV": {"r²SCAN": 455.74, "RPBE": 455.56, "PBEsol": 455.49}, "shifts": [{"from": "the substrate's own line", "eV": {"r²SCAN": 1.01, "RPBE": 0.8, "PBEsol": 0.73}, "initial-state_part_in_r²SCAN_eV": 0.19, "final-state_part_in_r²SCAN_eV": 0.82}], "in_r²SCAN": {"bader_charge_without_and_with_the_hole_e": [2.14, 1.82], "correction_for_the_hole's_images_already_included_eV": 0.0}}], "agreement_of_the_functionals": {"shifts_whose_sign_they_agree_on": 4, "shifts_whose_sign_they_disagree_on": 0, "their_mean_span": "0.36 eV, or 5% of the shifts' mean size"}, "clean_face's_top_atoms'_binding_energies_in_r²SCAN_eV": ["Ti bonded to 6 N, 1.1 Å deep: 454.92", "Ti bonded to 6 N, 3.5 Å deep: 454.71"], "structure": {"about": "In Å, with z along the outward normal. The atoms with lines are numbered, and the rest of the species and the slab's nearest atoms follow.", "cell_ang": [[10.347, 0.0, 0.0], [-5.174, 8.961, 0.0], [0.0, 0.0, 25.0]], "atoms": ["Ru1 0.00 0.00 0.00", "O2 -0.91 -1.18 -1.14", "O3 1.65 -0.01 -0.46", "Ti4 -1.21 0.00 -2.63", "O -0.90 1.18 -1.14", "O -0.62 0.01 1.56", "N 0.55 0.00 -3.39", "N -2.28 -1.56 -3.37", "N -2.28 1.55 -3.37", "H 1.18 -0.01 -2.58", "H -2.53 -2.09 -2.54", "H -2.53 2.09 -2.54", "H 0.31 2.86 -2.51", "H 0.31 -2.88 -2.51", "H 2.91 1.49 -2.52", "H 2.90 -1.51 -2.52", "N 0.38 2.98 -3.52", "N 0.37 -2.99 -3.52", "Ti 1.20 1.49 -4.64", "Ti 1.20 -1.49 -4.64", "Ti -1.34 -2.92 -4.60", "Ti -1.34 2.92 -4.60"]}, "run_times": ["the ground state of a slab in VASP, in PBEsol and then RPBE and then r²SCAN (125 atoms): 4,131 s on 16 vCPUs (Intel Xeon).", "a core hole of a slab in VASP, in PBEsol and then RPBE and then r²SCAN, 4 runs (125 atoms): 4,500 to 6,471 s each on 16 vCPUs (AMD EPYC, Intel Xeon)."]}